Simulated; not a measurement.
{"material": "Hf0.5Zr0.5O2 with Ga on 18.8% of the cation sites and compensating vacancies on 4.69% of the O sites, stress-free", "series": ["Hf0.5Zr0.5O2 with 6 X on cation sites and 3 anion vacancies, in a cell of 32 formula units, stress-free: the element X changes", "Hf0.5Zr0.5O2 with 2n Ga on cation sites and n anion vacancies, in a cell of 32 formula units, stress-free: the number n changes", "Fluorite oxides with 6 Ga on cation sites and 3 anion vacancies, in a cell of 32 formula units, stress-free: the host changes"], "method": "Plane-wave PAW DFT in our DFT code, with static nuclei, in a neutral periodic cell of 32 formula units, Hf13Zr13Ga6O61. Structures were searched with the learned potential PET-MAD, which also proposed the steps, and relaxed on r²SCAN+rVV10's forces at the k-point (¼, ¼, ¼). Values in r²SCAN, PBEsol and LDA are each relaxed again in that functional, on its own lattice, and HSE06's are single points on the r²SCAN+rVV10 structures. Energies, gaps and charges are taken on four k-points that include Γ, after a search for lower electronic states, which also tries spin in the main method, and in the others if the gap is narrow. A gap is between the last filled and the first empty level there, a defect's included. The smooth cutoff is centred at 570 eV, or 510 eV in HSE06. The cell's edges are free and its angles held. The polar phase's long axis is a, its polar and spacer layers alternate along b, and its polar axis is c. Space groups are those of the pure oxides. The starting state was tested for a plateau by relaxing its atoms further, towards 0.001 eV/Å, and then its cell if they moved, and any fall of over 0.5 meV per formula unit was kept. The reversed states and any minimum on a route weren't tested so. The cations are in one fixed quasi-random arrangement. VASP 6.6.1 repeated the r²SCAN+rVV10 points at (¼, ¼, ¼) and 600 eV. Coordinations are Hoppe's effective ones, with their weighted bond lengths. The dopants' and vacancies' sites aren't searched again in the reversed state, so it can differ in energy. Uniform reversal is a climbing elastic band on which the rows of anions along c are held in step, as is the ions' net shift along a and b. The atoms are otherwise free. A barrier is its top over the starting state. That top wasn't tested for a second unstable direction, so a lower way may lie beside it. The polarisation is half the charge that a reversal moves along c, by Berry phases. Those phases, and the images' and the reversed state's energies, are at (¼, ¼, ¼). The steepest slope is the field along c at which the band's own path would run downhill throughout. Nothing is relaxed in a field, so it only estimates the intrinsic coercive field. Real films switch by nuclei and moving walls, at lower fields. The free path holds no atoms, and its barrier depends on the cell's size. It was searched with PET-MAD, on which its way between the saddles rests. The other methods have only the saddle that is highest in the main one.", "known_errors": ["The checks against measurements give mean differences, for r²SCAN+rVV10 unless another method is named. Our marks were set beforehand. A value's is in brackets, and changes between compositions or stresses have to be within 50% of their size, with 80% going the right way.", "The polarisation by the tetragonal route, against spontaneous ones inferred from Y-doped HfO2 films: 12% off on 3 values (mark 20%). This met our marks.", "That polarisation, against √3 times the remanent one of (111) HfO2 films with Ce, Y or Zr: 2.1 times as large on 5 values (mark 20%); the changes are 46% off; 2 of 2 go the right way. This missed our marks. A remanent value counts only the part of a film that is polar and switches.", "The steepest slope of a uniform reversal's energy against its polarisation, on the route where it's least, against the coercive fields along c of (111) HfO2 films with Ce, Y or Zr: 7.7 times as large on 5 values (mark 50%). This missed our marks. Films switch by nuclei and moving walls.", "Barriers have no measured values. Other dopants weren't checked, nor the effects of vacancies or strain.", "VASP's r²SCAN+rVV10 differs by 4% on 22 barriers (of 74 meV per formula unit on average).", "In undoped crystals, on 24 barriers (of 106 meV per formula unit on average), the differences from the RPA are 5% for r²SCAN+rVV10, 7% for r²SCAN, 5% for PBEsol, 9% for LDA and 12% for HSE06.", "The free path is searched twice, the second time harder, and the lower sound one is kept. ", "Our DFT code warns that the Berry phases' mesh is coarse, but 2×2×4 k-points changed 15 polarisations by 0.3% at most.", "Another quasi-random arrangement of the dopants changed 48 uniform barriers by 11% on average, and 37 meV per formula unit at most."], "starting_state": {"r²SCAN+rVV10": {"a_b_c_A": [5.215, 5.009, 5.057], "volume_per_cation_site_A3": 33.02, "by_element": {"Ga": {"coordination": 4.7, "bond_A": 1.937, "bader_charge_e": 1.99}, "Hf": {"coordination": 6.3, "bond_A": 2.11, "bader_charge_e": 2.71}, "Zr": {"coordination": 6.5, "bond_A": 2.136, "bader_charge_e": 2.69}, "O": {"coordination": 3.2, "bond_A": 2.087, "bader_charge_e": -1.35}}, "mean_anion_shifts_from_fluorite_A": {"tetragonal_along_a": 0.349, "polar_along_c": 0.2, "antipolar_along_c": 0.293}}, "gap_eV": {"r²SCAN+rVV10": 4.18, "HSE06": 5.33}}, "uniform_reversal": {"by the tetragonal structure": {"motion": "The threefold oxygens go back through their fluorite sites, and the same layers end polar.", "no_band_to_a_reversed_state": "In r²SCAN+rVV10 the reversed state relaxed to a structure nearer to the tetragonal phase. It ended 0.35 Å rms from the pure tetragonal phase, with 1 atom over 0.7 Å from its sites, and 22% of the way to the antipolar phase.", "r²SCAN+rVV10": {"tetragonal_minimum": "a distorted one, in which only 55% of the Hf and Zr that could have eight bonds keep them", "anions'_mean_travel_against_the_cations_A": 0.228, "effective_charge_of_an_anion_over_that_travel_e": -1.95, "images": {"charge_switched_uC_per_cm2": [0.0, 5.3, 9.9, 17.0, 24.5, 33.0, 41.3], "energy_meV_per_formula_unit": [0.0, 5.2, 9.3, 6.5, -3.0, -17.9, -26.7], "largest_force_left_eV_per_A": 0.05}}, "top": {"r²SCAN+rVV10": {"a_b_c_A": [5.217, 5.011, 5.065], "volume_per_cation_site_A3": 33.1, "by_element": {"Ga": {"coordination": 4.7, "bond_A": 1.943, "bader_charge_e": 1.99}, "Hf": {"coordination": 6.1, "bond_A": 2.101, "bader_charge_e": 2.72}, "Zr": {"coordination": 6.4, "bond_A": 2.134, "bader_charge_e": 2.69}, "O": {"coordination": 3.1, "bond_A": 2.084, "bader_charge_e": -1.35}}, "mean_anion_shifts_from_fluorite_A": {"tetragonal_along_a": 0.346, "polar_along_c": 0.141, "antipolar_along_c": 0.216}}, "gap_eV": {"r²SCAN+rVV10": 4.23, "HSE06": 5.36}}}, "with the layers changing roles": {"motion": "The spacer layers turn polar as the polar ones turn into spacers. Halfway is the Pbcn structure, or the tetragonal one where the antipolar shift vanishes.", "no_band_to_a_reversed_state": "In r²SCAN+rVV10 the reversed state relaxed to a structure nearer to the tetragonal phase. It ended 0.40 Å rms from the pure tetragonal phase, with 5 atoms over 0.7 Å from its sites, and 25% of the way to the polar phase."}, "across the cation planes": {"motion": "The threefold oxygens go on through a plane of cations, by the Pbcm structure. That moves charge the opposite way to the other two routes.", "barrier_meV_per_formula_unit": {"r²SCAN+rVV10": 155.0, "r²SCAN": 170.9, "PBEsol": 151.2, "LDA": 144.6, "HSE06": 186.2, "r²SCAN+rVV10 in VASP": 154.2}, "polarisation_uC_per_cm2": {"r²SCAN+rVV10": 84.6, "r²SCAN": 85.9, "PBEsol": 84.8, "LDA": 85.7}, "steepest_slope_as_a_field_there_and_back_MV_per_cm": {"r²SCAN+rVV10": [15.9, 17.7], "r²SCAN": [18.9], "PBEsol": [15.5, 17.7], "LDA": [14.8, 17.3]}, "reversed_state's_energy_meV_per_formula_unit": {"r²SCAN+rVV10": -0.9, "r²SCAN": -3.9, "PBEsol": 0.8, "LDA": 2.1}, "r²SCAN+rVV10": {"anions'_mean_travel_against_the_cations_A": 0.911, "effective_charge_of_an_anion_over_that_travel_e": -2.01, "images": {"charge_switched_uC_per_cm2": [0.0, 8.7, 20.3, 33.9, 49.0, 65.3, 81.4, 94.1, 113.6, 129.0, 142.2, 153.2, 161.7, 169.1], "energy_meV_per_formula_unit": [0.0, 13.8, 50.7, 86.4, 109.5, 138.6, 152.9, 155.1, 145.5, 113.4, 67.1, 32.0, 7.8, -0.9], "largest_force_left_eV_per_A": 0.04}}, "top": {"r²SCAN+rVV10": {"a_b_c_A": [5.207, 4.969, 4.941], "volume_per_cation_site_A3": 31.96, "by_element": {"Ga": {"coordination": 4.8, "bond_A": 1.965, "bader_charge_e": 1.99}, "Hf": {"coordination": 6.4, "bond_A": 2.122, "bader_charge_e": 2.71}, "Zr": {"coordination": 6.3, "bond_A": 2.129, "bader_charge_e": 2.66}, "O": {"coordination": 3.1, "bond_A": 2.087, "bader_charge_e": -1.34}}, "mean_anion_shifts_from_fluorite_A": {"tetragonal_along_a": 0.354, "polar_along_c": 0.689, "antipolar_along_c": 0.669}}, "gap_eV": {"r²SCAN+rVV10": 3.67, "HSE06": 4.8}}}}, "lowest_free_path_found": {"search": "PET-MAD relaxed 2 paths, towards 1 reversed state. The one that was kept, by its r²SCAN+rVV10 top, began as the route across the cation planes, taken by single rows of oxygen. It has 12 high summits in PET-MAD, of which r²SCAN+rVV10 refined 1.", "barrier_meV_per_formula_unit": {"r²SCAN+rVV10": 76.5, "r²SCAN": 80.9, "PBEsol": 74.7, "LDA": 74.0, "HSE06": 87.0, "r²SCAN+rVV10 in VASP": 75.5}, "r²SCAN+rVV10": {"barrier_eV_per_cell": 2.45, "barrier_over_the_lowest_uniform_one": 0.49, "rows_of_oxygen_at_the_top": {"under a fifth of the way": 0, "on their way": 3, "over four fifths of the way": 5}}, "top": {"r²SCAN+rVV10": {"a_b_c_A": [5.198, 4.989, 5.045], "volume_per_cation_site_A3": 32.71, "by_element": {"Ga": {"coordination": 4.9, "bond_A": 1.952, "bader_charge_e": 1.99}, "Hf": {"coordination": 6.5, "bond_A": 2.122, "bader_charge_e": 2.72}, "Zr": {"coordination": 6.4, "bond_A": 2.129, "bader_charge_e": 2.68}, "O": {"coordination": 3.2, "bond_A": 2.088, "bader_charge_e": -1.34}}, "mean_anion_shifts_from_fluorite_A": {"tetragonal_along_a": 0.285, "polar_along_c": 0.889, "antipolar_along_c": 0.835}}, "gap_eV": {"r²SCAN+rVV10": 3.81, "HSE06": 4.89}}}, "changes": {"from": "Hf0.5Zr0.5O2, stress-free", "the barrier to uniform reversal across the cation planes, in meV per formula unit": {"r²SCAN+rVV10": 6.8, "r²SCAN": 9.1, "PBEsol": -1.2, "LDA": -3.7, "HSE06": 4.7, "methods_agree_on_the_sign": "no"}, "the barrier on the lowest free path found, in meV per formula unit": {"methods_agree_on_the_sign": "yes"}, "the polarisation that reverses across the cation planes, in μC/cm²": {"r²SCAN+rVV10": 17.3, "r²SCAN": 17.4, "PBEsol": 17.8, "LDA": 19.0, "methods_agree_on_the_sign": "yes"}}, "r²SCAN+rVV10_structure_at_the_top_across_the_cation_planes": {"cell_A": [[10.415, 0.0, 0.0], [0.0, 9.938, 0.0], [0.0, 0.0, 9.882]], "fractional_positions": {"Ga": "0.9966 0.0043 0.9660; 0.2614 0.4988 0.2163; 0.4800 0.2052 0.2148; 0.4994 0.5094 0.4804; 0.4873 0.7322 0.7184; 0.7527 0.5032 0.2147", "Hf": "0.0203 0.0122 0.4688; 0.9633 0.2559 0.6866; 0.0275 0.5148 0.4583; 0.9918 0.7409 0.2177; 0.2711 0.2367 0.4880; 0.2695 0.7323 0.4664; 0.4890 0.2478 0.7232; 0.5175 0.5141 0.9667; 0.4652 0.7524 0.2170; 0.7315 0.0096 0.7014; 0.7659 0.2375 0.9808; 0.7531 0.2627 0.4504; 0.7632 0.7334 0.9951", "Zr": "0.9898 0.2491 0.2139; 0.0188 0.5151 0.9667; 0.9856 0.7415 0.7100; 0.2260 0.0236 0.2114; 0.2395 0.9904 0.7200; 0.2849 0.2517 0.9690; 0.2347 0.5064 0.7253; 0.2626 0.7448 0.9684; 0.5198 0.0067 0.9676; 0.5135 0.0081 0.4622; 0.7379 0.0094 0.2229; 0.7311 0.5349 0.7162; 0.7777 0.7461 0.4661", "O": "0.1270 0.1592 0.0815; 0.1298 0.1571 0.3518; 0.1229 0.1545 0.6125; 0.0927 0.4228 0.2405; 0.1975 0.4210 0.5070; 0.0436 0.4267 0.7432; 0.1972 0.4281 0.9526; 0.1232 0.6520 0.0908; 0.1324 0.6546 0.3435; 0.1283 0.6472 0.5944; 0.1234 0.6578 0.8410; 0.0523 0.9318 0.2584; 0.2031 0.9200 0.5029; 0.0498 0.9286 0.7169; 0.1740 0.9429 0.9524; 0.3793 0.0940 0.0905; 0.3694 0.1071 0.3433; 0.3769 0.0957 0.5957; 0.3766 0.0965 0.8421; 0.3477 0.3318 0.1969; 0.4442 0.3366 0.5260; 0.2966 0.3110 0.7445; 0.4602 0.3219 0.9532; 0.3702 0.5959 0.0954; 0.3874 0.5861 0.3429; 0.3808 0.6117 0.5991; 0.3754 0.6013 0.8473; 0.2874 0.8299 0.2120; 0.4475 0.8176 0.4302; 0.3207 0.8198 0.7494; 0.4453 0.8236 0.0063; 0.6223 0.1516 0.0957; 0.6141 0.1578 0.3399; 0.6232 0.1514 0.5890; 0.6386 0.1441 0.8405; 0.6562 0.4444 0.3987; 0.5633 0.4336 0.7587; 0.6921 0.4225 0.0112; 0.6236 0.6344 0.1347; 0.6228 0.6435 0.5720; 0.6222 0.6641 0.8533; 0.5550 0.9311 0.2282; 0.6976 0.9313 0.4641; 0.5564 0.9099 0.7102; 0.6980 0.9211 0.9880; 0.8768 0.0961 0.0900; 0.8742 0.1114 0.3417; 0.8692 0.0990 0.5809; 0.8967 0.1199 0.8370; 0.8061 0.3267 0.2360; 0.9440 0.3305 0.4741; 0.7861 0.3418 0.6727; 0.9406 0.3342 0.0054; 0.8786 0.5962 0.1016; 0.8761 0.5990 0.3412; 0.8811 0.5938 0.5886; 0.8686 0.6139 0.8499; 0.7994 0.8162 0.2394; 0.9544 0.8213 0.4783; 0.8016 0.8207 0.6918; 0.9388 0.8306 0.0013"}}, "run_times": ["tighter r²SCAN+rVV10 relaxations of the phases in our DFT code, 12 runs (93 atoms): 69 to 160 s each on 8 vCPUs (Intel Xeon).", "one route's r²SCAN+rVV10 relaxations and elastic bands in our DFT code, with starts and steps from PET-MAD, 3 runs (93 atoms): 310 to 1,144 s each on 8 vCPUs (AMD EPYC).", "a search for paths with PET-MAD, and its r²SCAN+rVV10 saddles in our DFT code, 2 runs (93 atoms): 867 to 1,179 s each on 16 vCPUs (AMD EPYC).", "r²SCAN+rVV10 single points in our DFT code, with a search for lower electronic states and Bader charges (93 atoms): 822 s on 16 vCPUs (AMD EPYC).", "the phases, bands and saddle relaxed again in r²SCAN, in our DFT code, with steps from PET-MAD (93 atoms): 875 s on 8 vCPUs (AMD EPYC).", "tighter r²SCAN relaxations of the phases in our DFT code (93 atoms): 383 s on 8 vCPUs (Intel Xeon).", "r²SCAN single points in our DFT code, with a search for lower electronic states (93 atoms): 251 s on 16 vCPUs (AMD EPYC).", "the phases, bands and saddle relaxed again in PBEsol, in our DFT code, with steps from PET-MAD (93 atoms): 845 s on 8 vCPUs (AMD EPYC).", "tighter PBEsol relaxations of the phases in our DFT code (93 atoms): 207 s on 8 vCPUs (Intel Xeon).", "PBEsol single points in our DFT code, with a search for lower electronic states (93 atoms): 79 s on 16 vCPUs (AMD EPYC).", "the phases, bands and saddle relaxed again in LDA, in our DFT code, with steps from PET-MAD (93 atoms): 748 s on 8 vCPUs (AMD EPYC).", "tighter LDA relaxations of the phases in our DFT code (93 atoms): 269 s on 8 vCPUs (Intel Xeon).", "LDA single points in our DFT code, with a search for lower electronic states (93 atoms): 61 s on 16 vCPUs (AMD EPYC).", "HSE06 single points in our DFT code, with a search for lower electronic states (93 atoms): 62 s on one H200.", "r²SCAN+rVV10 single points in our DFT code, with a search for lower electronic states and Berry phases (93 atoms): 703 s on 16 vCPUs (AMD EPYC).", "r²SCAN single points in our DFT code, with a search for lower electronic states and Berry phases (93 atoms): 403 s on 16 vCPUs (AMD EPYC).", "PBEsol single points in our DFT code, with a search for lower electronic states and Berry phases (93 atoms): 128 s on 16 vCPUs (AMD EPYC).", "LDA single points in our DFT code, with a search for lower electronic states and Berry phases (93 atoms): 98 s on 16 vCPUs (AMD EPYC).", "r²SCAN+rVV10 single points in our DFT code, with a search for lower electronic states, 2 runs (93 atoms): 147 to 161 s each on 8 vCPUs (AMD EPYC)."]}